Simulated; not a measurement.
{"formula": "Rb3Li2PuF9", "space_group": "P-3m1", "property": "Bader charges", "method": {"name": "r²SCAN+U (U = 1 eV on Pu), with Bader's analysis of the density", "program": "our DFT code", "known_error": "In our tests on over 100 crystals, our DFT code's and VASP's mean charges of an element differed by 0.01 e in the median, and by about 0.3 e at most, in perchlorates, where our DFT code's match a calculation with all the electrons."}, "notes": ["Sites are numbered by element in the order of the structure's list, and are given only where an element's atoms differ by 0.05 e or more.", "A Bader charge is not an oxidation state: in a salt it's usually smaller, and in an alloy it also counts how the atoms share the space.", "Our own script averages the atoms' charges, and gives any maximum of the density on a bond between two like atoms of a non-metal or metalloid to those atoms.", "The values leave out spin–orbit coupling.", "The remaining notes are on the crystal's structure and ground state.", "r²SCAN+U can choose the wrong magnetic order, or give one to a crystal that really has none."], "caution": "The crystal's structure or ground state is in some doubt; see the notes after the results.", "values": {"mean_charges_e": {"Rb": 0.9, "Li": 0.92, "Pu": 2.68, "F": -0.8}, "charges_of_unlike_sites_e": {"F1": -0.89, "F2": -0.76}, "mean_basin_volumes_Å3": {"Rb": 24.1, "Li": 3.3, "Pu": 15.9, "F": 16.1}}, "structure": {"cell": {"a": 5.931, "c": 7.86}, "sites": [["Rb", "1a", 0, 0, 0], ["Rb", "2d", "1/3", "2/3", 0.2748], ["Li", "2d", "1/3", "2/3", 0.8911], ["Pu", "1b", 0, 0, 0.5], ["F", "3e", 0.5, 0, 0], ["F", "6i", 0.1653, 0.8347, 0.6686]], "relaxed_in": "r²SCAN+U (U = 1 eV on Pu)", "starting_structure": "a calculated one from the Alexandria database"}, "ground_state": {"method": "r²SCAN+U", "program": "our DFT code", "energy_above_hull_meV_per_atom": 74, "magnetic_order": "ferromagnetic", "kind_of_order_is_decided_in_this_method": false}, "notes_on_the_results": {"notes": ["The remaining notes are on the crystal's structure and ground state.", "The ground state's moments on plutonium are the spins alone, without the orbital moments that spin–orbit coupling brings. The real moments on plutonium, and their order, may be quite different, or they may vanish.", "The magnetic order is undecided, since the lowest states are too close to rank with confidence."]}, "run_times": {"this_property": ["Our DFT code, r²SCAN+U single point with Bader charges (15 atoms, 288 k-points, spin-polarised): 37 s on 16 vCPUs (Intel Xeon)."]}}